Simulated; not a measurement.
{"formula": "Al2TeO6", "space_group": "P4_2/mnm", "property": "surface energy and band edges", "of": {"face": "(1 0 1)", "termination": "O, with Al at 0.12 Å, O at 0.23 Å, O at 1.33 Å and Te at 1.44 Å beneath it as cut"}, "method": {"name": "r²SCAN on a slab, with HSE06 for the band edges that are marked so", "program": "dft", "known_error": "In our tests on ten faces, ionisation energies were on average 0.4 eV off in HSE06 and 0.8 in r²SCAN, and up to 1.1 and 1.7 too low (MgO), and seven faces' affinities 0.3 and 0.4 eV off on average, and up to 0.9 and 1.2; the surface energy is untested."}, "notes": ["The cut breaks 18.3 Al–O (1.89 to 1.91 Å) bonds per nm², for the two new faces together.", "The slab is bare and stoichiometric. A learned potential (PET-OMat) chose its cut and starting positions, from which r²SCAN relaxed it, with its middle held. A reconstruction may have been missed.", "The values leave out spin–orbit coupling.", "The remaining notes are on the crystal's structure and ground state.", "The gap in r²SCAN is typically 20 to 30% too narrow, by our tests."], "structure": {"cell": {"a": 4.455, "c": 8.724}, "sites": [["Al", "4e", 0, 0, 0.335], ["Te", "2a", 0, 0, 0], ["O", "4f", 0.3066, 0.3066, 0], ["O", "8j", 0.3038, 0.3038, 0.332]], "relaxed_in": "r²SCAN", "starting_structure": "a guess, made by putting other elements into another crystal's structure, and relaxing or resizing it with learned potentials", "slab": {"atoms": 90, "thickness_A": 19.8, "surface_cell": {"a": 4.46, "b": 9.8, "gamma": 90.0}}}, "values": {"surface_energy_J_per_m2": 1.52, "ionisation_energy_eV": 7.37, "electron_affinity_eV": 4.31, "ionisation_energy_hse06_eV": 8.24, "electron_affinity_hse06_eV": 4.0, "gap_at_face_eV": 3.06, "tensile_surface_stress_averaged_over_directions_N_per_m": -1.1, "outer_atoms_move_out_from_slab_middle_A": {"O": 0.04}}, "ground_state": {"method": "r²SCAN", "program": "dft", "energy_above_hull_meV_per_atom": 0, "magnetic_order": "none"}, "run_times": {"this_property": ["The learned potential PET-OMat, first guess at the structure, which DFT may not use (18 atoms): 17 s on 4 vCPUs (AMD EPYC).", "The learned potential PET-OMat, screening and relaxations of candidate slabs, 3 runs (at most 128 atoms): from 3.1 min (1 face) to 8.2 min (12 faces) on 16 vCPUs (AMD EPYC), summing to 15 min.", "r²SCAN relaxation in a fixed cell, 6 runs (cell with vacuum): from 24 s (54 atoms, 8 k-points, 6 steps) to 51 s (108 atoms, 12 k-points, 6 steps) on 16 vCPUs, summing to 3.6 min.", "r²SCAN single point, 7 runs (cell with vacuum): from 21 s (54 atoms, 15 k-points) to 75 s (90 atoms, 15 k-points) on 16 vCPUs (Intel Xeon), summing to 5.2 min.", "r²SCAN single point, 5 runs: from 10 s (18 atoms, 90 k-points) to 36 s (54 atoms, 6 k-points, cell with vacuum) on 4 vCPUs (Intel Xeon), summing to 2.0 min.", "r²SCAN single point with band energies, 3 runs (cell with vacuum): from 64 s (90 atoms, 15 k-points, bands at 21 k-points) to 2.0 min (108 atoms, 20 k-points, bands at 16 k-points) on 16 vCPUs (Intel Xeon), summing to 4.9 min.", "r²SCAN single point with band energies (18 atoms, 75 k-points, bands at 1 k-point): 8 s on 4 vCPUs (Intel Xeon).", "HSE06 single point with band energies (18 atoms, 75 k-points, bands at 1 k-point): 19 s on 16 vCPUs (Intel Xeon).", "HSE06 single point, 3 runs (6 k-points, cell with vacuum): from 81 s (54 atoms) to 3.0 min (72 atoms) on 16 vCPUs (Intel Xeon), summing to 5.8 min.", "Together these used 9.3 vCPU-hours.", "These runs were for 3 cuts of its faces together."]}}